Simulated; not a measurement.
{"formula": "CH3Cl3Te", "space_group": "P2_1/c", "property": "refractive index and optical absorption", "method": {"name": "r²SCAN+rVV10 by independent particles, moved to HSE06's gap, without excitons, local fields, phonons or spin–orbit coupling", "program": "dft", "known_error": "In our tests on 54 crystals with direct gaps over 1.2 eV, it missed the refractive index measured below the gap by 3% on average, while Abbe numbers were about a quarter too high, and absorption near the edge was often only half the measured."}, "notes": ["Local fields would lower the index and the absorption most for light polarised perpendicular to its chains. If p, d or f levels of Te form a band edge, spin–orbit coupling mixes them, which can brighten a weak or forbidden transition, though not one that parity forbids, and can shrink the spread between polarisations.", "The onsets share the error of HSE06's gap. In our tests on 150 semiconductors to which it gave 1 to 4 eV, HSE06 missed the measured gap by 0.3 eV on average, and was up to about 1 eV too narrow in ionic ones.", "Coordinates of k are in the reciprocal axes of the conventional cell.", "The remaining notes are on the crystal's structure and ground state.", "The gap in r²SCAN+rVV10 is typically 20 to 30% too narrow, by our tests."], "caution": "Some of these results are doubtful; see the notes after them.", "structure": {"cell": {"a": 10.332, "b": 6.287, "c": 10.613, "beta": 121.32}, "sites": [["C", "4e", 0.2196, 0.0409, 0.0411], ["H", "4e", 0.1731, 0.582, 0.4567], ["H", "4e", 0.132, 0.1426, 0.0363], ["H", "4e", 0.3061, 0.1335, 0.037], ["Te", "4e", 0.3254, 0.6186, 0.7473], ["Cl", "4e", 0.1569, 0.0359, 0.3119], ["Cl", "4e", 0.1596, 0.5835, 0.1445], ["Cl", "4e", 0.4964, 0.2467, 0.3648]], "relaxed_in": "r²SCAN+rVV10", "starting_structure": "a measured one from the Crystallography Open Database"}, "values": {"refractive_index_at_long_wavelengths": 1.98, "electronic_permittivity": 3.92, "refractive_index_at_589_nm": 2.06, "refractive_index_at_589_nm_by_polarisation": {"at 42° from c": 1.88, "along b": 2.11, "at 11° from a": 2.17}, "birefringence_at_long_wavelengths": 0.245, "birefringence_at_589_nm": 0.288, "abbe_number": 17, "onset_of_direct_absorption_at_1_per_μm_eV": 4.08, "onset_above_band_gap_eV": 0.11, "onset_of_direct_absorption_at_10_per_μm_eV": 4.32, "direct_absorption_at_589_nm_per_μm": 0, "efficiency_of_an_ideal_solar_cell_0.5_μm_thick_by_direct_absorption_percent": 0.0}, "ground_state": {"method": "r²SCAN+rVV10", "program": "dft", "energy_above_hull_meV_per_atom": 8, "magnetic_order": "none"}, "notes_on_the_results": {"notes": ["Every transition is moved up by 0.69 eV, which makes the least direct gap 4.06 eV, as in HSE06. The band gap in HSE06 is 3.98 eV, and without phonons nothing is absorbed between the two.", "The transition across r²SCAN+rVV10's least direct gap, at a point near k = (0.06, 0, 0.08), is weak: its Kane energy 2|p|²/m is 0.52 eV, as a mean over polarisations. The first transition at that point whose mean Kane energy is 1 eV or more lies 0.66 eV higher.", "Some polarisation reaches 1 per μm at 4.06 eV, and at 4.24 eV all of them do, a spread of 0.18 eV. The first polarisation lies along c and the last perpendicular to the bc plane, 90° apart.", "Up to 11 eV, the mean ε₂, smoothed, has 5 peaks, of which the lowest in energy and the most prominent are 4.7 at 4.6 eV, 5.2 at 5.2 eV, 6.3 at 6.4 eV and 3.5 at 9.5 eV.", "Spin–orbit coupling, which is left out, narrows the least direct gap by 0.09 eV, and may move the onsets by as much."]}, "run_times": {"this_property": ["HSE06 single point with band energies (32 atoms, 12 k-points, bands at 8 k-points): 37 s on 16 vCPUs (AMD EPYC).", "r²SCAN+rVV10 single point with independent-particle optics, 2 runs (32 atoms, 32 k-points): 22 s (1 k-point for the optics, 56 empty bands) and 3.7 min (116 empty bands) on 16 vCPUs (AMD EPYC).", "Together these used 75 vCPU-minutes."]}}